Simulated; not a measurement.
{"formula": "Sr2LaPd", "space_group": "P4/nmm", "property": "electric field gradients and quadrupole couplings", "method": {"name": "r²SCAN", "program": "our DFT code", "known_error": "In our tests on 74 crystals, none a known magnet or with a U, 83 quadrupole couplings lay typically 10% from the measured ones, but small ones can be far off, and in four salts with nearly degenerate d orbitals Fe's Mössbauer splittings were mostly 1.6 to 3 times too large."}, "notes": ["The gradients are for atoms at rest. Vzz is the tensor's principal value of largest size. A coupling is the size of eQVzz/h, for the isotope's tabulated quadrupole moment Q (Stone, IAEA, INDC(NDS)-0833, 2021). A site's number counts its element's sites in the structure's order.", "The gradient at Pd is what is left of large parts that cancel. In our repeats of gradients over 0.3 × 10²¹ V/m² that passed our other checks, our DFT code's and VASP's sizes differed by over a quarter at 3 of 36 sites of Pd and 12 of 55 of Pt."], "caution": "Some of these results are doubtful; see the notes after them.", "values": {"sites": {"Sr1": {"Vzz_1e21_V_per_m2": null}, "Sr2": {"Vzz_1e21_V_per_m2": -5.27, "asymmetry": 0.0, "isotope": "87Sr", "quadrupole_coupling_size_MHz": 38.8, "highest_NQR_line_MHz": 6.47}, "La": {"Vzz_1e21_V_per_m2": 3.79, "asymmetry": 0.0, "Vzz_axis": "along c (towards a neighbouring Pd)", "isotope": "139La", "quadrupole_coupling_size_MHz": 18.9, "highest_NQR_line_MHz": 4.04}, "Pd": {"Vzz_1e21_V_per_m2": -4.39, "asymmetry": 0.0, "isotope": "105Pd", "quadrupole_coupling_size_MHz": 70.1, "highest_NQR_line_MHz": 21.0}}}, "structure": {"origin_choice": 2, "cell": {"a": 4.224, "c": 18.86}, "sites": [["Sr", "2c", 0.25, 0.25, 0.0846], ["Sr", "2c", 0.25, 0.25, 0.7454], ["La", "2c", 0.25, 0.25, 0.4239], ["Pd", "2c", 0.25, 0.25, 0.5827]], "relaxed_in": "r²SCAN", "starting_structure": "a calculated one from the Alexandria database"}, "ground_state": {"method": "r²SCAN", "program": "our DFT code", "energy_above_hull_meV_per_atom": 32, "magnetic_order": "ferromagnetic"}, "notes_on_the_results": {"notes": ["In 10²¹ V/m², Vzz comes out as −0.76 (asymmetry 0.00) at Sr1. That isn't given as a value, since it changes much with the k-points.", "At La, a coarser mesh of k-points changes the gradient by 5%.", "At Sr2 and Pd, a coarser mesh of k-points may change the gradient by up to a quarter, or by 0.04 × 10²¹ V/m² where it is small.", "The gradients are those of the magnetic state, whose order, uneven filling of the orbitals or slight distortion can give a site a gradient or an asymmetry that the structure's symmetry forbids. Where it makes a site's atoms differ, the largest is given. Vzz runs from +3.57 to +3.79 at La, from −0.76 to −0.64 at Sr1, from −5.27 to −4.24 at Sr2 and from −4.39 to −4.10 at Pd. An NQR line leaves out the hyperfine field of that order, which would split it.", "The remaining notes are on the crystal's structure and ground state.", "DFT often gives a metal weak moments that the real one lacks, so this one's may not be real.", "In its magnetic order, a distortion shifts atoms by up to 0.01 Å, which is averaged out in the structure that is given."]}, "run_times": {"this_property": ["Our DFT code, r²SCAN single point with electric field gradients, 2 runs (8 atoms, spin-polarised): 4.1 min (576 k-points) and 16 min (1,176 k-points) on 16 vCPUs (AMD EPYC)."]}}